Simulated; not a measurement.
{"series": "On surfaces of HfF₄, a metal atom takes 3 I in exchange for the surface's halide", "what_changes": "the face or the site", "about": "These values are gathered from the members' own records, and the series may have further members that aren't given here. A pair of members is compared in the methods that have both. The methods disagree on it if two put it in opposite orders, each by more than any stated margin, and it's otherwise too close to tell if one is within that margin. Signs are counted likewise. A percentage is null where the mean size is within the margin. Agreement between methods doesn't show that they're right.", "quantities": [{"quantity": "the energy to take up the last ligand from its acid, in eV", "methods_and_checks": ["A model of a step in thermal atomic layer etching. Materials and reagents are varied systematically, so this pair needn't be a known or workable etch. Each value is the energy of its equation's right side less the left, so a large positive one is a very unfavourable step. What isn't in square brackets is a gas. Each gas is the one written molecule, though some would condense or form dimers, as those of Al and Ga do strongly. Plane-wave PAW DFT, with no zero-point terms. Learned potentials proposed the structures, r²SCAN+rVV10 converged them, and any other method is a single point on those. RPBE has no dispersion term, so can put a state that dispersion binds, as it does a large adsorbed molecule, far too high. This sort missed our check against the temperatures at which chlorosilanes and TiCl₄ begin to etch fluoride powders, which tests only an order. Over 17 cases, the energy of an atom's whole removal from one flat face in r²SCAN+rVV10 put 28 of 38 like pairs (74%) in the measured order, where the mark was 75% and chance gives 50%. Those cases rest on seven slabs, and no other ligand or sort of surface was tested. With two or more ligands on the atom, one search alone can miss a far lower form. "], "members": [{"member": "HfF₄(100)", "note": "[Hf with 2 I] + HI → [Hf with 3 I] + HF. With 3 I, a form with a ligand on a neighbouring atom may lie lower. With 3 I, a ligand is mainly bonded to a neighbouring Hf atom.", "r²SCAN+rVV10": 1.0, "HSE06-D3(BJ)": 0.73, "rev-vdW-DF2": 0.99, "RPBE": 1.22, "ωB97M-V": 0.95}, {"member": "HfF₄(100) with one added HfF₄ unit", "note": "[Hf with 2 I] + HI → [Hf with 3 I] + HF. It starts from a rebuilt surface, 0.09 eV below the prepared one in r²SCAN+rVV10, in which the Hf atom has 6 F as neighbours. HSE06-D3(BJ), rev-vdW-DF2 and above all RPBE put the prepared surface below the rebuilt one, which shifts their values wherever only one side is rebuilt. With 2 I, 1 of the surface's own F has gone to a new site, and that state's energy includes this, on which the methods can differ much. With 3 I, 1 of the surface's own F has gone to a new site, and that state's energy includes this, on which the methods can differ much.", "r²SCAN+rVV10": 0.55, "HSE06-D3(BJ)": 0.18, "rev-vdW-DF2": 0.39, "ωB97M-V": 0.52}, {"member": "amorphous HfF₄", "note": "[Hf with 2 I] + HI → [Hf with 3 I] + HF. By a learned potential, the surface with 3 I on its Hf atom and 3 F fewer is metastable by about 0.3 eV. Its own record lists a doubt.", "r²SCAN+rVV10": 0.64, "HSE06-D3(BJ)": 0.42, "rev-vdW-DF2": 0.63, "RPBE": 0.95, "ωB97M-V": 0.6}]}, {"quantity": "the energy for the atom to leave with its ligands, in eV", "methods_and_checks": ["A model of a step in thermal atomic layer etching. Materials and reagents are varied systematically, so this pair needn't be a known or workable etch. Each value is the energy of its equation's right side less the left, so a large positive one is a very unfavourable step. What isn't in square brackets is a gas. Each gas is the one written molecule, though some would condense or form dimers, as those of Al and Ga do strongly. Plane-wave PAW DFT, with no zero-point terms. Learned potentials proposed the structures, r²SCAN+rVV10 converged them, and any other method is a single point on those. RPBE has no dispersion term, so can put a state that dispersion binds, as it does a large adsorbed molecule, far too high. This sort missed our check against the temperatures at which chlorosilanes and TiCl₄ begin to etch fluoride powders, which tests only an order. Over 17 cases, the energy of an atom's whole removal from one flat face in r²SCAN+rVV10 put 28 of 38 like pairs (74%) in the measured order, where the mark was 75% and chance gives 50%. Those cases rest on seven slabs, and no other ligand or sort of surface was tested. With two or more ligands on the atom, one search alone can miss a far lower form. "], "members": [{"member": "HfF₄(100)", "note": "[Hf with 3 I] → [vacancy] + HfFI₃. With 3 I, a form with a ligand on a neighbouring atom may lie lower. With 3 I, a ligand is mainly bonded to a neighbouring Hf atom.", "r²SCAN+rVV10": 2.77, "HSE06-D3(BJ)": 2.63, "rev-vdW-DF2": 1.77, "RPBE": -0.99, "ωB97M-V": 2.98}, {"member": "HfF₄(100) with one added HfF₄ unit", "note": "[Hf with 3 I] → [vacancy] + HfFI₃. It starts from a rebuilt surface, 0.09 eV below the prepared one in r²SCAN+rVV10, in which the Hf atom has 6 F as neighbours. HSE06-D3(BJ), rev-vdW-DF2 and above all RPBE put the prepared surface below the rebuilt one, which shifts their values wherever only one side is rebuilt. With 3 I, 1 of the surface's own F has gone to a new site, and that state's energy includes this, on which the methods can differ much.", "r²SCAN+rVV10": 1.91, "HSE06-D3(BJ)": 1.79, "rev-vdW-DF2": 1.29, "RPBE": -0.6, "ωB97M-V": 2.06}, {"member": "amorphous HfF₄", "note": "[Hf with 3 I] → [vacancy] + HfFI₃. By a learned potential, the surface with 3 I on its Hf atom and 3 F fewer is metastable by about 0.3 eV. Its own record lists a doubt.", "r²SCAN+rVV10": 2.58, "HSE06-D3(BJ)": 2.56, "rev-vdW-DF2": 1.82, "ωB97M-V": 2.74}]}, {"quantity": "the energy of the whole removal from this site, in eV", "methods_and_checks": ["A model of a step in thermal atomic layer etching. Materials and reagents are varied systematically, so this pair needn't be a known or workable etch. Each value is the energy of its equation's right side less the left, so a large positive one is a very unfavourable step. What isn't in square brackets is a gas. Each gas is the one written molecule, though some would condense or form dimers, as those of Al and Ga do strongly. Plane-wave PAW DFT, with no zero-point terms. Learned potentials proposed the structures, r²SCAN+rVV10 converged them, and any other method is a single point on those. RPBE has no dispersion term, so can put a state that dispersion binds, as it does a large adsorbed molecule, far too high. This sort missed our check against the temperatures at which chlorosilanes and TiCl₄ begin to etch fluoride powders, which tests only an order. Over 17 cases, the energy of an atom's whole removal from one flat face in r²SCAN+rVV10 put 28 of 38 like pairs (74%) in the measured order, where the mark was 75% and chance gives 50%. Those cases rest on seven slabs, and no other ligand or sort of surface was tested. With two or more ligands on the atom, one search alone can miss a far lower form. "], "members": [{"member": "HfF₄(100)", "note": "[surface] + 3 HI → [vacancy] + HfFI₃ + 3 HF.", "r²SCAN+rVV10": 4.62, "HSE06-D3(BJ)": 3.88, "rev-vdW-DF2": 3.78, "RPBE": 1.9, "ωB97M-V": 4.7}, {"member": "HfF₄(100) with one added HfF₄ unit", "note": "[surface] + 3 HI → [vacancy] + HfFI₃ + 3 HF. It starts from a rebuilt surface, 0.09 eV below the prepared one in r²SCAN+rVV10, in which the Hf atom has 6 F as neighbours. HSE06-D3(BJ), rev-vdW-DF2 and above all RPBE put the prepared surface below the rebuilt one, which shifts their values wherever only one side is rebuilt.", "r²SCAN+rVV10": 3.19, "HSE06-D3(BJ)": 2.26, "rev-vdW-DF2": 2.35, "ωB97M-V": 3.28}, {"member": "amorphous HfF₄", "note": "[surface] + 3 HI → [vacancy] + HfFI₃ + 3 HF. Its own record lists a doubt.", "r²SCAN+rVV10": 3.97, "HSE06-D3(BJ)": 3.37, "rev-vdW-DF2": 3.31, "RPBE": 1.81, "ωB97M-V": 4.07}]}, {"quantity": "the energy to take up the last ligand from another reagent, in eV", "methods_and_checks": ["A model of a step in thermal atomic layer etching. Materials and reagents are varied systematically, so this pair needn't be a known or workable etch. Each value is the energy of its equation's right side less the left, so a large positive one is a very unfavourable step. What isn't in square brackets is a gas. Each gas is the one written molecule, though some would condense or form dimers, as those of Al and Ga do strongly. Plane-wave PAW DFT, with no zero-point terms. Learned potentials proposed the structures, r²SCAN+rVV10 converged them, and any other method is a single point on those. RPBE has no dispersion term, so can put a state that dispersion binds, as it does a large adsorbed molecule, far too high. This sort missed our check against the temperatures at which chlorosilanes and TiCl₄ begin to etch fluoride powders, which tests only an order. Over 17 cases, the energy of an atom's whole removal from one flat face in r²SCAN+rVV10 put 28 of 38 like pairs (74%) in the measured order, where the mark was 75% and chance gives 50%. Those cases rest on seven slabs, and no other ligand or sort of surface was tested. With two or more ligands on the atom, one search alone can miss a far lower form. "], "members": [{"member": "HfF₄(100)", "note": "[Hf with 2 I] + SiI₄ → [Hf with 3 I] + SiFI₃. With 3 I, a form with a ligand on a neighbouring atom may lie lower. With 3 I, a ligand is mainly bonded to a neighbouring Hf atom.", "r²SCAN+rVV10": 0.43, "RPBE": 0.74, "ωB97M-V": 0.37}, {"member": "HfF₄(100) with one added HfF₄ unit", "note": "[Hf with 2 I] + SiI₄ → [Hf with 3 I] + SiFI₃. It starts from a rebuilt surface, 0.09 eV below the prepared one in r²SCAN+rVV10, in which the Hf atom has 6 F as neighbours. HSE06-D3(BJ), rev-vdW-DF2 and above all RPBE put the prepared surface below the rebuilt one, which shifts their values wherever only one side is rebuilt. With 2 I, 1 of the surface's own F has gone to a new site, and that state's energy includes this, on which the methods can differ much. With 3 I, 1 of the surface's own F has gone to a new site, and that state's energy includes this, on which the methods can differ much.", "r²SCAN+rVV10": -0.02, "HSE06-D3(BJ)": -0.19, "rev-vdW-DF2": -0.11, "ωB97M-V": -0.06}, {"member": "amorphous HfF₄", "note": "[Hf with 2 I] + SiI₄ → [Hf with 3 I] + SiFI₃. By a learned potential, the surface with 3 I on its Hf atom and 3 F fewer is metastable by about 0.3 eV. Its own record lists a doubt.", "r²SCAN+rVV10": 0.06, "HSE06-D3(BJ)": 0.04, "rev-vdW-DF2": 0.13, "RPBE": 0.46, "ωB97M-V": 0.02}]}, {"quantity": "the energy of the whole removal from this site by that reagent, in eV", "methods_and_checks": ["A model of a step in thermal atomic layer etching. Materials and reagents are varied systematically, so this pair needn't be a known or workable etch. Each value is the energy of its equation's right side less the left, so a large positive one is a very unfavourable step. What isn't in square brackets is a gas. Each gas is the one written molecule, though some would condense or form dimers, as those of Al and Ga do strongly. Plane-wave PAW DFT, with no zero-point terms. Learned potentials proposed the structures, r²SCAN+rVV10 converged them, and any other method is a single point on those. RPBE has no dispersion term, so can put a state that dispersion binds, as it does a large adsorbed molecule, far too high. This sort missed our check against the temperatures at which chlorosilanes and TiCl₄ begin to etch fluoride powders, which tests only an order. Over 17 cases, the energy of an atom's whole removal from one flat face in r²SCAN+rVV10 put 28 of 38 like pairs (74%) in the measured order, where the mark was 75% and chance gives 50%. Those cases rest on seven slabs, and no other ligand or sort of surface was tested. With two or more ligands on the atom, one search alone can miss a far lower form. "], "members": [{"member": "HfF₄(100)", "note": "[surface] + 3 SiI₄ → [vacancy] + HfFI₃ + 3 SiFI₃.", "r²SCAN+rVV10": 2.91, "HSE06-D3(BJ)": 2.76, "rev-vdW-DF2": 2.28, "RPBE": 0.45, "ωB97M-V": 2.97}, {"member": "HfF₄(100) with one added HfF₄ unit", "note": "[surface] + 3 SiI₄ → [vacancy] + HfFI₃ + 3 SiFI₃. It starts from a rebuilt surface, 0.09 eV below the prepared one in r²SCAN+rVV10, in which the Hf atom has 6 F as neighbours. HSE06-D3(BJ), rev-vdW-DF2 and above all RPBE put the prepared surface below the rebuilt one, which shifts their values wherever only one side is rebuilt.", "r²SCAN+rVV10": 1.47, "HSE06-D3(BJ)": 1.13, "ωB97M-V": 1.56}, {"member": "amorphous HfF₄", "note": "[surface] + 3 SiI₄ → [vacancy] + HfFI₃ + 3 SiFI₃. Its own record lists a doubt.", "r²SCAN+rVV10": 2.26, "HSE06-D3(BJ)": 2.25, "rev-vdW-DF2": 1.81, "ωB97M-V": 2.34}]}]}